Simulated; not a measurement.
{"material": "amorphous Ag₁₇Se₈₃", "nominal_atomic_percent": {"Ag": 17.0, "Se": 83.0}, "how_its_cells_were_made": "The learned potential PET-MAD-S 1.6 cooled 6 melts of about 100 atoms (starting temperature 700 to 800 K) at 5.3 to 6.2 K/ps, under 1 GPa and with its pressure corrected to DFT's, to 45% of their starting temperature, and then to 300 K in a few ps. VASP, in r²SCAN+rVV10 without spin, then relaxed each glass's atoms and volume at 0 K. The melts were cooled under a load, which was chosen to bring six trial glasses near their measured densities. So fast a quench leaves more disorder than a real glass has, and the composition may really crystallise or unmix.", "cell": "Number 1 of 6. One cell's values scatter about the glass's.", "atoms_in_the_cell": {"Ag": 18, "Se": 86}, "structure": {"method": "A learned potential's quench, last relaxed in r²SCAN+rVV10 by our DFT code.", "cubic_cell_side_angstrom": 13.938, "positions_angstrom": {"Ag": [[1.44, 12.59, 10.58], [5.23, 8.37, 6.1], [3.41, 3.93, 2.96], [8.66, 11.76, 13.68], [8.68, 9.96, 4.23], [10.54, 4.54, 7.56], [6.68, 6.23, 4.48], [12.1, 5.25, 3.94], [12.44, 6.98, 0.03], [5.83, 6.88, 9.69], [4.3, 0.61, 7.2], [9.73, 10.83, 6.75], [7.52, 6.24, 13.84], [3.26, 0.69, 11.6], [1.68, 6.65, 5.37], [9.55, 12.07, 9.37], [0.09, 0.07, 0.38], [6.52, 3.86, 7.63]], "Se": [[5.4, 0.22, 2.92], [0.28, 10.48, 1.28], [0.25, 6.92, 10.34], [2.2, 12.94, 13.18], [10.39, 13.03, 1.31], [9.03, 7.26, 4.01], [0.73, 9.41, 8.16], [4.12, 9.58, 8.74], [0.8, 4.7, 3.64], [10.26, 12.19, 4.62], [2.14, 13.03, 4.79], [8.29, 0.39, 7.73], [8.68, 3.53, 9.01], [9.2, 4.84, 12.52], [1.11, 1.03, 3.87], [6.31, 0.02, 8.92], [6.01, 3.68, 13.32], [0.47, 5.18, 7.29], [4.17, 5.68, 4.83], [12.03, 12.41, 8.66], [9.93, 0.09, 11.68], [6.48, 11.97, 12.15], [0.45, 1.98, 12.34], [2.49, 7.57, 1.89], [3.17, 4.13, 9.82], [11.32, 0.6, 13.71], [12.07, 9.29, 5.36], [0.08, 1.96, 8.64], [1.32, 9.22, 5.68], [6.9, 11.64, 9.71], [13.93, 10.42, 11.49], [13.14, 0.19, 2.79], [11.63, 2.09, 8.21], [7.25, 3.36, 5.14], [12.53, 11.47, 4.52], [10.89, 2.12, 4.4], [0.77, 6.02, 1.66], [12.81, 7.99, 3.47], [13.42, 0.58, 10.68], [3.62, 13.45, 1.38], [7.0, 6.69, 7.13], [7.51, 13.61, 2.08], [8.66, 5.49, 10.35], [4.28, 2.21, 5.17], [8.1, 1.42, 11.6], [9.38, 9.07, 8.61], [7.45, 8.82, 10.78], [6.3, 8.54, 12.9], [4.15, 4.07, 6.58], [0.4, 5.74, 12.42], [12.15, 11.37, 12.62], [6.96, 10.36, 6.34], [11.11, 0.71, 6.34], [2.8, 2.18, 1.18], [3.36, 9.79, 11.01], [7.59, 13.83, 5.41], [8.47, 1.83, 1.47], [1.16, 9.33, 13.44], [10.23, 10.18, 11.81], [6.05, 0.27, 12.47], [5.48, 4.25, 10.04], [2.68, 12.65, 8.31], [2.96, 1.81, 9.3], [3.43, 10.04, 5.23], [12.92, 3.86, 12.49], [3.59, 3.02, 13.12], [12.45, 10.06, 8.36], [7.89, 10.09, 1.69], [5.72, 10.38, 2.54], [4.41, 11.13, 0.82], [11.85, 7.0, 10.07], [3.62, 7.39, 8.19], [9.28, 7.25, 7.09], [9.52, 7.11, 1.71], [4.17, 7.86, 12.07], [6.09, 6.85, 2.01], [0.68, 3.11, 6.29], [10.81, 7.82, 12.01], [4.15, 5.97, 1.15], [11.0, 5.25, 1.51], [6.74, 3.31, 1.66], [9.53, 3.96, 4.95], [0.9, 12.7, 6.77], [12.15, 9.3, 1.63], [12.34, 6.03, 6.52], [5.84, 12.35, 5.67]]}}, "density": {"method": "The volume that VASP's r²SCAN+rVV10 gave after the learned potential's quench.", "known_error": "It was about 4% under the measured density in 32 chalcogenide glasses and films.", "g_per_cm3": 5.36}, "thermal_conductivity": {"method": "Calculated by the harmonic theory of Allen and Feldman, in r²SCAN+rVV10 without spin, by our plane-wave PAW DFT code. That relaxed the cell's atoms again at its volume, to 0.003 eV/Å, and found its force constants by perturbation theory, at 420 eV and Γ. They were interpolated to 4×4×4 wavevectors. The long-ranged forces of the Born charges are left out in this cell, where the filled and empty levels at that k-point, which may be a defect's, lie within 0.5 eV, and the levels there are smeared by 0.05 eV. A mode's diffusivity sums its couplings to the others by the heat flux, and we gave that sum's delta function a Gaussian's standard deviation of 0.32 meV, which is four spacings of the lower half of the modes. The modes have Bose–Einstein statistics, and the structure is frozen at every temperature. Anharmonicity, the long free paths of sound waves, any electrons' heat and a film's interfaces are left out.", "known_error": "It usually reads low, and it failed its check on changes. For about 35 chalcogenide glasses and films at room temperature, it gave a median of about 0.75 of the measured value, and 0.6 to 1.15 for eight in ten. Most bulk selenides read about 0.7, as did Ge₂Sb₂Te₅, the best-measured film, while one laboratory's films and two Te-rich glasses mostly read high. It followed the changes among bulk Ge–Ga–Se glasses, but among like tellurides it did worse than assuming none. Other temperatures are unchecked, and many such glasses soften or crystallise below 600 K.", "at_300_k_w_per_m_k": 0.175, "along_x_y_and_z_at_300_k_w_per_m_k": [0.178, 0.157, 0.19], "by_temperature_w_per_m_k": {"100 K": 0.162, "150 K": 0.169, "200 K": 0.172, "250 K": 0.174, "300 K": 0.175, "400 K": 0.175, "500 K": 0.176, "600 K": 0.176}}, "run_times": ["r²SCAN+rVV10 relaxation, perturbation theory and Allen–Feldman sums in our DFT code (104 atoms): 4,055 s on 16 vCPUs (AMD EPYC)."]}